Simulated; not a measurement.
{"formula": "Ca3Al2(SO4)(OH)2F8·2H2O", "space_group": "C2/c", "property": "relaxed structure and formation energy", "method": {"name": "r²SCAN", "program": "dft", "known_error": "On oxides and halides in our tests, it missed measured formation enthalpies by 0.07 eV per atom and volumes by 1% on average. Its competing phases and elements may have used any of our builds. Put on one zero, their energies agreed within 0.13 meV per atom in nine of ten, but about one magnetic run in fifty ended in another state."}, "notes": ["The hull is built from a list of measured and predicted phases of these elements, in the same method. Most of those were relaxed by a learned potential and then loosely by DFT, which in a few left the potential's cell as it was.", "The formation energy leaves out zero-point energy, which matters with so much hydrogen.", "A label such as Ca1 counts that element's sites, in the structure's order.", "Our list of phases has no other structure of this formula, so none was compared.", "The gap in r²SCAN is typically 20 to 30% too narrow, by our tests."], "values": {"formation_energy_eV_per_atom": -2.706, "energy_above_hull_meV_per_atom": 0, "cohesive_energy_eV_per_atom": 4.85, "band_gap_eV": 6.61, "gap_is_direct": false, "least_direct_gap_eV": 6.62, "density_g_per_cm3": 2.75, "volume_Å3_per_atom": 10.61, "magnetic_order": "none", "dimensions_of_bonding": 3, "is_polar": false, "nearest_neighbours_Å": {"H–O": 0.97, "S–O": 1.47, "Al–F": 1.77, "Ca–F": 2.26}, "neighbours": {"Ca1": "4 F (2 at 2.26 and 2 at 2.30 Å) and 4 O (2 at 2.59 and 2 at 2.62 Å)", "Ca2": "5 F at 2.31 to 2.39 Å and 3 O (1 at 2.47 and 2 at 2.52 Å)", "Al": "4 F at 1.77 to 1.85 Å and 2 O at 1.88 Å [AlF₄O₂ octahedron, angles 78 to 97°]", "H1 and H3": "1 O at 0.98 Å, facing 1 O at 1.69 Å (O–H···O 160 to 172°)", "H2": "1 O at 0.97 Å, facing 1 O at 2.12 Å (O–H···O 163°)", "S": "4 O (2 at 1.47 and 2 at 1.50 Å)", "O1": "1 S at 1.47 Å", "O2": "2 H at 0.97 and 0.98 Å (105° apart) and 2 Ca at 2.52 and 2.62 Å (Ca–O–Ca 98°)", "O3": "1 S at 1.50 Å and 2 Ca at 2.47 and 2.59 Å", "O4": "1 H at 0.98 Å, 2 Al at 1.88 Å (Al–O–Al 102°) and 1 Ca at 2.52 Å", "F1": "1 Al at 1.77 Å and 1 Ca at 2.30 Å", "F2, F3 and F4": "1 Al at 1.81 to 1.85 Å and 2 Ca at 2.26 to 2.39 Å"}, "shortest_distances_of_other_pairs_Å": {"Al–Al": 2.92, "Ca–Al": 3.31, "Ca–Ca": 3.88}, "lowest_mixture_of_other_formulas": [{"formula": "AlF3·3H2O", "space_group": "Pc", "share_of_atoms": 0.309, "formation_energy_eV_per_atom": -1.924, "structure_is_from": "our own calculations"}, {"formula": "CaF2", "space_group": "Fm-3m", "share_of_atoms": 0.214, "formation_energy_eV_per_atom": -4.245, "structure_is_from": "the Materials Project"}, {"formula": "CaSO4", "space_group": "Cmcm", "share_of_atoms": 0.214, "formation_energy_eV_per_atom": -2.392, "structure_is_from": "the Materials Project"}, {"formula": "Al(OH)2F", "space_group": "P2_1/c", "share_of_atoms": 0.214, "formation_energy_eV_per_atom": -2.342, "structure_is_from": "our own calculations"}, {"formula": "AlF3", "space_group": "R-3c", "share_of_atoms": 0.048, "formation_energy_eV_per_atom": -3.87, "structure_is_from": "the Materials Project"}], "energy_above_that_mixture_meV_per_atom": -2}, "measured": ["Measured at an unlisted temperature: a = 13.936 Å, b = 8.606 Å, c = 9.985 Å and β = 94.39° (Neues Jahrbuch für Mineralogie, Monatshefte, page 69, 1983; COD 9009298). The relaxed volume is 0.5% smaller. In the measured cell, the relaxed fractional coordinates put every atom but H within 0.02 Å of its measured place, and every H within 0.26 Å. A measured place of H is often rough, above all where it was found with X-rays, which hardly see H and put it too near the atom that it is bonded to.", "Measured: density 2.738 g/cm³ (creedite, single crystal, calculated from X-ray cell).", "Measured: volume 10.66 Å³/atom (diffraction)."], "structure": {"cell": {"a": 13.948, "b": 8.591, "c": 9.937, "beta": 93.98}, "sites": [["Ca", "4e", 0, 0.0288, 0.25], ["Ca", "8f", 0.2468, 0.218, 0.1928], ["Al", "8f", 0.2016, 0.1007, 0.5128], ["H", "8f", 0.0525, 0.3658, 0.1271], ["H", "8f", 0.0631, 0.2374, 0.0195], ["H", "8f", 0.13, 0.362, 0.5713], ["S", "4e", 0, 0.6574, 0.25], ["O", "8f", 0.0345, 0.4402, 0.6418], ["O", "8f", 0.0725, 0.2572, 0.1157], ["O", "8f", 0.0782, 0.2389, 0.8089], ["O", "8f", 0.1918, 0.3107, 0.5637], ["F", "8f", 0.0905, 0.0466, 0.576], ["F", "8f", 0.1402, 0.1198, 0.3468], ["F", "8f", 0.2343, 0.0989, 0.9758], ["F", "8f", 0.2359, 0.4413, 0.3206]], "relaxed_in": "r²SCAN", "before_relaxation": {"source": "a measured one from the Crystallography Open Database", "space_group": "C2/c", "cell": {"a": 13.936, "b": 8.606, "c": 9.985, "beta": 94.39}, "sites": [["Ca", "4e", 0, 0.0269, 0.25], ["Ca", "8f", 0.2472, 0.2182, 0.1927], ["Al", "8f", 0.2017, 0.1003, 0.5124], ["H", "8f", 0.054, 0.349, 0.128], ["H", "8f", 0.064, 0.246, 0.038], ["H", "8f", 0.145, 0.346, 0.566], ["S", "4e", 0, 0.6573, 0.25], ["O", "8f", 0.0334, 0.4393, 0.6422], ["O", "8f", 0.0716, 0.2579, 0.1167], ["O", "8f", 0.0784, 0.239, 0.8074], ["O", "8f", 0.1918, 0.3101, 0.5621], ["F", "8f", 0.0911, 0.046, 0.5748], ["F", "8f", 0.1407, 0.1185, 0.3468], ["F", "8f", 0.235, 0.0984, 0.9761], ["F", "8f", 0.2361, 0.4404, 0.3213]]}}, "notes_on_the_results": {"notes": ["DFT reaches this structure both by itself and after a learned potential has taken the relaxation's first steps. No distortion of lower symmetry was looked for, except any that an order of spins or orbitals brings, so the crystal may be unstable against one.", "Through its 4 O and 4 F, Ca1 shares edges with 2 Ca and 1 S, and corners with 2 Ca and 4 Al. Through its 3 O and 5 F, Ca2 shares edges with 2 Ca and 3 Al, and corners with 3 Ca, 1 Al and 1 S. Through its 2 O and 4 F, Al shares edges with 3 Ca and 1 Al, and corners with 3 Ca. Through its 4 O, S shares an edge with 1 Ca, and corners with 2 Ca.", "The formation energy is relative to fcc Ca, fcc Al, H₂ molecules, orthorhombic S₈, O₂ molecules and F₂ molecules.", "The relaxed crystal is itself among the listed phases, one from the Materials Project, and the Materials Project or the COD lists a sample in its space group.", "No moments survive from a start with parallel spins.", "The band gap is indirect, from the zone-boundary point k = (0.5, 0.5, 0) to Γ. The least direct gap lies at Γ. Here k is in the reciprocal axes of the conventional cell."]}, "run_times": {"relaxation_and_ground_state": ["The learned potential PET-MAD, first guess at the structure, which DFT may not use (56 atoms): 18 s on 4 vCPUs (Intel Xeon).", "r²SCAN single point, 3 runs (56 atoms): from 15 s (18 k-points, spin-polarised) to 20 s (72 k-points) on 16 vCPUs (AMD EPYC), summing to 51 s.", "r²SCAN relaxation, 2 runs (56 atoms): 16 s (18 k-points, 6 steps) and 20 s (16 k-points, 7 steps) on 16 vCPUs (AMD EPYC).", "r²SCAN single point with band energies, 2 runs (56 atoms, 18 k-points): 18 s (bands at 27 k-points) and 29 s (bands at 59 k-points) on 16 vCPUs (AMD EPYC).", "Together these used 37 vCPU-minutes."]}}